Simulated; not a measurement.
{"formula": "Ba3CaSi2", "space_group": "Ibam", "property": "point defect", "of": {"defect": "Ba vacancy", "site": ["Ba", "4a", 0, 0, 0.25]}, "method": {"name": "r²SCAN supercell at one k-point, searched from several starting structures in PBEsol, corrected for its size, and set against HSE06's band edges", "program": "VASP 6.6.1, with our DFT code for the band edges and the permittivity, and pydefect 0.10.1 for the correction"}, "notes": ["Only the nearest neighbours are listed, so longer bonds may be left out."], "caution": "Some of these results are doubtful; see the notes after them.", "structure": {"cell": {"a": 7.693, "b": 16.066, "c": 7.276}, "sites": [["Ba", "4a", 0, 0, 0.25], ["Ba", "8j", 0.204, 0.313, 0], ["Ca", "4b", 0.5, 0, 0.25], ["Si", "8j", 0.2225, 0.6131, 0]], "relaxed_in": "r²SCAN", "starting_structure": "a calculated one from the Alexandria database"}, "values": {"host_band_gap_eV": 0.34, "stable_charges": [0, -1, -2], "further_charges_may_be_stable": true, "transition_levels": [{"charges": "0/-1", "above_valence_band_eV": null, "below_conduction_band_eV": null}, {"charges": "-1/-2", "above_valence_band_eV": 0.09, "below_conduction_band_eV": 0.25}], "formation_energy_with_fermi_level_at_valence_band_top_eV": {"+2": 1.99, "0": null, "-1": 1.72, "-2": 1.81}, "formation_energy_with_fermi_level_in_mid_gap_eV": 1.47, "growth_for_these_energies": {"favours_the_defect": "most", "chemical_potentials_from_elements_at_0_K_eV": {"Ba": -0.27}, "in_equilibrium_with": ["the phases into which the crystal would decompose, in its place", "solid Ba₂Si from the Materials Project", "solid Ba₃Si₂ (structure by analogy)"]}, "opposite_growth": {"chemical_potentials_from_elements_at_0_K_eV": {"Ba": 0.0}, "in_equilibrium_with": ["the phases into which the crystal would decompose, in its place", "elemental Ba"], "adds_to_formation_energy_eV": 0.27}, "unpaired_electrons": {"-1": 1, "-2": 0}}, "ground_state": {"method": "r²SCAN", "program": "our DFT code", "energy_above_hull_meV_per_atom": 44, "magnetic_order": "none"}, "notes_on_the_results": {"notes": ["Charges from +4 to −2 were calculated, in a supercell of 48 atoms whose images lie 10.6 Å apart. There, at one mean-value k-point, away from Γ, VASP relaxed 21 defect structures with PBEsol, and then, with r²SCAN, the best at each charge that the defect held. A relaxation stops, often at its first step in the second functional, once it is predicted to gain under 4 meV more in the first or 8 meV in the second, and that gain is counted. One that runs out of steps may have up to 50 meV left. The size correction (after Kumagai and Oba) uses a static permittivity of 21 to 63 by axis, from our DFT code's perturbation theory with r²SCAN. That functional gives this crystal a direct gap of only 0.15 eV, so the permittivity is a rough one, from a coarse k-mesh that avoids the points of high symmetry. Of two sites it is on the one that is lowest at a charge of −2, by 0.32 eV in PBEsol. Its other charges were started only there, and on another site its levels may differ.", "Aligned by the mean electrostatic potential, HSE06's valence-band top lies 0.18 eV below r²SCAN's, and its conduction-band bottom 0.03 eV above r²SCAN's, whose gap is 0.13 eV with the supercell's settings. Unless it is said below, a deep level stays put while those edges move, so its depth changes by that edge's shift.", "The level (0/−1) isn't given: a further hole may well be held like the one before it, but this method can't show how deeply. It isn't known whether the defect can turn positive.", "At a charge of −2, its 4 nearest Si (at first 3.34 Å away) move about 0.15 Å outwards, its 2 nearest Ba (at first 3.64 Å away) move about 0.4 Å inwards, and its 2 nearest Ca (at first 3.85 Å away) move about 0.1 Å inwards. At a charge of −1, with one unpaired electron and 64% of the atoms' spin on four Si, its 4 nearest Si (at first 3.34 Å away) move about 0.15 Å outwards, its 2 nearest Ba (at first 3.64 Å away) move about 0.45 Å inwards, and its 2 nearest Ca (at first 3.85 Å away) move about 0.05 Å inwards.", "At a charge of +2 it or the atoms near it can rearrange, but the best such structure that was found misses being stable by 0.28 eV where it comes nearest: one Si atom nearby moves 3.6 Å, into the empty site, and then has 2 Si at 2.41 to 2.46 Å.", "These energies put the crystal 44 meV per atom above its competing phases of other formulas, so it is taken as level with them, which narrows the chemical potentials' range or fixes them.", "At a charge of 0 or above, the vacancy's holes can bond the anions around it in many ways. So further starting structures brought those anions together, or moved one towards the empty site. The most promising new structures, if any, were also relaxed in r²SCAN, and count where it finds them clearly lower. A still lower one isn't ruled out. That near the conduction-band bottom, and at so high a charge, (−1/−2) may not lie in the gap at all, given the error of the correction for the cell's size.", "These further numbers aren't settled. By r²SCAN's own states, at +4, +3, +2, +1, 0, −1 and −2, (0/−1) lies 0.13 eV inside the valence band.", "These numbers aren't settled, and are only for information. With the Fermi level at the valence-band top, the formation energy came out at 1.72 eV or less at a charge of 0. A bound isn't a run's energy, but that of the next charge with a weakly bound carrier added.", "With the Fermi level at the valence-band top, the formation energy is 2.09 eV at a charge of +4, 1.92 eV at +3 and 2.18 eV at +1. By these runs those charges are never stable, and in a larger cell the defect may not keep them.", "The remaining notes are on the crystal's structure and ground state.", "In r²SCAN, a gap as narrow as this crystal's is often half the real one, or less."], "on_the_method": {"known_error": "This sort of defect wasn't checked systematically, but donors' levels deeper than 0.1 eV were 0.4 eV from measured ones on average, and anion vacancies' 0.6 eV; formation energies were 0.5 eV off for Schottky and Frenkel pairs, nearly all in halides, and a like calculation of neutral oxygen vacancies was 0.8 eV off."}}, "run_times": {"this_property": ["Our DFT code, r²SCAN single point, 2 runs (12 atoms): 5 s (24 k-points) and 9 s (96 k-points) on 4 vCPUs (AMD EPYC).", "Our DFT code, HSE06 single point with band energies, 3 runs (12 atoms, 32 k-points): from 2.4 min to 3.3 min (both of those: bands at 4 k-points) on 16 vCPUs, summing to 8.3 min.", "Our DFT code, r²SCAN single point with band energies (12 atoms, 48 k-points, bands at 4 k-points): 17 s on 4 vCPUs (Intel Xeon).", "Our DFT code, r²SCAN DFPT permittivity and Born charges with their ground state (12 atoms, 16 k-points): 2.3 min on 16 vCPUs (AMD EPYC).", "Our DFT code, r²SCAN DFPT Γ-point phonons with their ground state (12 atoms, 16 k-points): 9.3 min on 16 vCPUs (Intel Xeon).", "pydefect, finite-size charge corrections, 30 runs: 2 to 3 s each on 4 vCPUs, summing to 63 s.", "Its runs, timed or not, include those on the perfect crystal, and any on an element, but not those behind its hull of competing phases."]}}